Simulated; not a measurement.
{"formula": "ZrNiSn", "space_group": "F-43m", "property": "the elastic constants, and the bulk, shear and Young's moduli", "method": {"name": "small strains, starting from the crystal as relaxed in r²SCAN", "program": "our DFT code", "run_in": "r²SCAN", "as_run": ["Our DFT code strained the relaxed crystal, in r²SCAN."], "in_general": "The cell is strained slightly along each independent direction, its atoms are relaxed, and the elastic constants are read from the stresses, in the ground state's own method and magnetic order. The moduli are Hill's means for a dense polycrystal at 0 K. They say how a perfect crystal gives at first, and nothing of when it yields or breaks. Our DFT code, VASP or ABINIT gives the forces and stresses, and our own scripts fit the constants to them. Outside our DFT code they also relax the atoms, and they correct VASP's stress for its cutoff."}, "notes": ["Our DFT code strained the relaxed crystal, in r²SCAN."], "structure": {"cell": {"a": 6.114}, "sites": [["Zr", "4a", 0, 0, 0], ["Ni", "4c", 0.25, 0.25, 0.25], ["Sn", "4b", 0.5, 0.5, 0.5]], "relaxed_in": "r²SCAN", "starting_structure": "a calculated one from the Materials Project"}, "values": {"bulk_modulus_in_GPa": 132, "shear_modulus_in_GPa": 81, "Young's_modulus_in_GPa": 202}, "notes_on_the_results": {"notes": ["Elastic constants in GPa (atoms relaxed under strains of about 1%): C₁₁ = 257, C₁₂ = 69.5, C₄₄ = 73.4.", "A polycrystal, by Hill's mean: bulk modulus 132 GPa, shear modulus 81.0 GPa, Young's modulus 202 GPa, Poisson's ratio 0.25."]}, "run_times": {"this_calculation": ["Our DFT code, r²SCAN relaxation in a fixed cell for the elastic constants, 2 runs (3 atoms, 1,024 k-points, 5 steps): 1.7 to 1.8 min each on 4 vCPUs (AMD EPYC)."]}}